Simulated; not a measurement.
{"formula": "Ba6N2Te3", "space_group": "R-3c", "property": "large polarons", "method": {"name": "r²SCAN+rVV10, by Fröhlich's model and Feynman's solution of it, from the band masses, the Born charges and the vibrations at Γ, with the response to a field in r²SCAN", "program": "dft", "known_error": "In our tests on six simple semiconductors and halides, the electrons' coupling lay within 20% of the value that follows from measurements in five (listed by Devreese, arXiv:cond-mat/0004497) and was half of it in CuCl (whose measured phonon we took from memory), and holes, edges of d or f bands and compounds of Pb, Bi or Po weren't tested."}, "notes": ["Spin–orbit coupling is left out. Where an edge is made of the levels of Te, other than s levels, it can change that carrier's mass severalfold, and the other values change with the mass.", "Masses are in electron masses, at the polar phonons' energy from each band edge, and α is the Fröhlich coupling. The model leaves out short-range forces, which can trap a carrier whatever its α.", "Here k is in the reciprocal vectors of the cell that is given.", "The remaining notes are on the crystal's structure and ground state.", "The gap in r²SCAN+rVV10 is typically 20 to 30% too narrow, by our tests."], "caution": "Some of these results are doubtful; see the notes after them.", "structure": {"cell": {"a": 13.337, "c": 14.47}, "sites": [["Ba", "36f", 0.0311, 0.1681, 0.3788], ["N", "6a", 0, 0, 0.25], ["N", "6b", 0, 0, 0], ["Te", "18e", 0.3894, 0, 0.25]], "relaxed_in": "r²SCAN+rVV10", "starting_structure": "a guess, made by putting other elements into another crystal's structure, and relaxing or resizing it with learned potentials"}, "values": {"electron_frohlich_coupling": null, "electron_polaron_binding_meV": null, "electron_polaron_mass_m_e": null, "hole_frohlich_coupling": 2.42, "hole_polaron_binding_meV": 72, "hole_polaron_mass_m_e": 1.9, "mean_longitudinal_polar_phonon_meV": 29}, "ground_state": {"method": "r²SCAN+rVV10", "program": "dft", "energy_above_hull_meV_per_atom": 0, "magnetic_order": "none"}, "notes_on_the_results": {"notes": ["ε∞ is 6.22 and ε₀ is 20.1, and 1/ε∞ − 1/ε₀, as a mean over directions, is 0.109. The longitudinal polar modes that screen most lie between 13 and 46 meV. One mean stands for them only roughly.", "Electrons, at the zone-boundary point k = (0.5, 0.5, 0): the conductivity mass is 0.78, and α uses ⟨√m⟩² = 0.93. Summed over the polar modes, α is 2.34, and with a mean phonon of 29 meV the length √(ħ/2mω) is 11.9 Å. The polaron is bound by 69.6 meV, and its mass is 1.4. With the band's anisotropy, the coupling is taken to add to the polaron's mass as α = 2.88 would in a round band. By direction and band, the masses run from about 0.38 to 2.2 or more, so one mass stands for them only roughly. None of these numbers for the electrons counts as a value, since in r²SCAN+rVV10 another valley at Γ, or a flat stretch of the band, lies within 0.05 eV of their edge, and the model leaves that out.", "Holes, at Γ: the conductivity mass is 0.98, and α uses ⟨√m⟩² = 1.0. Summed over the polar modes, α is 2.42, and with a mean phonon of 29 meV the length √(ħ/2mω) is 11.5 Å. The polaron is bound by 72.1 meV, and its mass is 1.9. With the band's anisotropy, the coupling is taken to add to the polaron's mass as α = 3.07 would in a round band. By direction and band, the masses run from about 0.32 to 1.6 or more, so one mass stands for them only roughly. Another valley at a point near k = (0.02, 0.98, 0.48), 0.07 eV further from the gap, is left out."]}, "run_times": {"this_property": ["r²SCAN+rVV10 finite-difference Γ-point phonons with their ground state (22 atoms, 3×3×3 k-mesh): 4.0 min on 16 vCPUs (Intel Xeon).", "r²SCAN DFPT permittivity and Born charges with their ground state (22 atoms, 3×3×3 k-mesh, further k-points of its own for the field's response): 74 s on 16 vCPUs (AMD EPYC).", "r²SCAN+rVV10 single point with band energies, 3 runs (22 atoms, 3×3×3 k-mesh): from 21 s (bands at 6 k-points) to 80 s (bands at 105 k-points) on 16 vCPUs (Intel Xeon), summing to 2.3 min.", "r²SCAN+rVV10 single point with band energies, 3 runs (22 atoms, 3×3×3 k-mesh, bands at 3 k-points): 29 to 39 s each on 4 vCPUs (Intel Xeon), summing to 1.7 min.", "Together these used 2.1 vCPU-hours."]}}